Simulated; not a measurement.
{"formula": "La2NiIr4Si3", "space_group": "P-4m2", "property": "relaxed structure and formation energy", "method": {"name": "r²SCAN", "program": "our DFT code", "known_error": "On magnetic metals in our tests, it missed measured formation enthalpies by 0.08 eV per atom and volumes by 2% on average. Its competing phases and elements may have used any of our builds. Put on one zero, their energies agreed within 0.13 meV per atom in nine of ten, but about one magnetic run in fifty ended in another state."}, "notes": ["A learned potential took the relaxation's first steps, and DFT finished it. No distortion of lower symmetry was looked for, except any that an order of spins or orbitals brings, so the crystal may be unstable against one.", "The values with spin–orbit coupling rest on a further run, with no atom moved and the spins started along c. All the others leave it out. In our tests on six compounds, our DFT code and VASP differed by 0.01 eV per atom on average in the coupling's effect on the formation energy.", "The hull is built from a list of measured and predicted phases of these elements, in the same method. Most of those were relaxed by a learned potential and then loosely by DFT, which in a few left the potential's cell as it was.", "In our tests the cohesive energies of 22 transition metals missed by 0.4 eV per atom on average, and a compound carries its elements' errors in proportion.", "The states at the Fermi level are averaged over about 0.1 eV.", "A label such as Ir1 counts that element's sites, in the structure's order.", "The formation energy is relative to double hcp La, ferromagnetic fcc Ni, fcc Ir and diamond Si.", "Our list of phases has no other structure of this formula, so none was compared.", "r²SCAN can give a metal moments that are too large, or that the real one lacks, and can choose the wrong order."], "caution": "Some of these results are doubtful; see the notes after them.", "structure": {"cell": {"a": 4.166, "c": 10.058}, "sites": [["La", "2g", 0, 0.5, 0.2428], ["Ni", "1a", 0, 0, 0], ["Ir", "1c", 0.5, 0.5, 0.5], ["Ir", "1d", 0, 0, 0.5], ["Ir", "2g", 0, 0.5, 0.869], ["Si", "1b", 0.5, 0.5, 0], ["Si", "2g", 0, 0.5, 0.6257]], "relaxed_in": "r²SCAN", "before_relaxation": {"source": "a calculated one from the Alexandria database", "space_group": "P-4m2", "cell": {"a": 4.175, "c": 10.15}, "sites": [["La", "2g", 0, 0.5, 0.2429], ["Ni", "1a", 0, 0, 0], ["Ir", "1c", 0.5, 0.5, 0.5], ["Ir", "1d", 0, 0, 0.5], ["Ir", "2g", 0, 0.5, 0.8669], ["Si", "1b", 0.5, 0.5, 0], ["Si", "2g", 0, 0.5, 0.6261]]}}, "values": {"formation_energy_eV_per_atom": -0.952, "energy_above_hull_meV_per_atom": 54, "cohesive_energy_eV_per_atom": 6.45, "band_gap_eV": 0.0, "states_at_fermi_level_per_eV_per_atom": 0.5, "unenhanced_sommerfeld_coefficient_mJ_per_K2_per_mol_of_atoms": 1.17, "density_g_per_cm3": 11.32, "volume_Å3_per_atom": 17.46, "magnetic_order": "antiferromagnetic", "kind_of_order_is_decided_in_this_method": false, "net_moment_μB_per_formula_unit": 0.0, "formation_energy_with_spin_orbit_eV_per_atom": -0.942, "band_gap_with_spin_orbit_eV": 0.0, "states_at_fermi_level_with_spin_orbit_per_eV_per_atom": 0.54, "dimensions_of_bonding": 3, "is_polar": false, "nearest_neighbours_Å": {"Ir–Si": 2.44, "Ni–Ir": 2.47, "La–Ir": 3.15}, "neighbours": {"La": "8 Ir (4 at 3.15 and 4 at 3.32 Å), 2 Ni at 3.21 Å and 6 Si (2 at 3.21 and 4 at 3.23 Å) [1 more Si at 3.85 Å]", "Ni": "4 Ir at 2.47 Å, 4 Si at 2.95 Å and 4 La at 3.21 Å", "Ir1 and Ir2": "4 Si at 2.44 Å, 4 Ir at 2.95 Å and 4 La at 3.32 Å", "Ir3": "3 Si (1 at 2.45 and 2 at 2.47 Å), 2 Ni at 2.47 Å and 4 La at 3.15 Å", "Si1": "4 Ir at 2.47 Å, 4 Ni at 2.95 Å and 4 La at 3.21 Å [distorted cuboctahedron]", "Si2": "5 Ir (4 at 2.44 and 1 at 2.45 Å) and 4 La at 3.23 Å [1 more La at 3.85 Å]"}, "shortest_distances_of_other_pairs_Å": {"Si–Si": 3.88}, "lowest_mixture_of_other_formulas": [{"formula": "LaIr2Si", "space_group": "I4_1/amd", "share_of_atoms": 0.533, "formation_energy_eV_per_atom": -1.075, "structure_is_by_analogy": true}, {"formula": "LaIr2Si2", "space_group": "I4/mmm", "share_of_atoms": 0.333, "formation_energy_eV_per_atom": -1.125, "structure_is_from": "the Materials Project"}, {"formula": "Ni3Si", "space_group": "Pm-3m", "share_of_atoms": 0.133, "formation_energy_eV_per_atom": -0.437, "structure_is_from": "the Materials Project"}], "energy_above_that_mixture_meV_per_atom": 54}, "notes_on_the_results": {"notes": ["The magnetic order is undecided, since the lowest states are too close to rank with confidence."]}, "run_times": {"relaxation_and_ground_state": ["The learned potential PET-OMat, first guess at the structure, which DFT may not use (10 atoms): 8 s on 4 vCPUs (AMD EPYC).", "Our DFT code, r²SCAN single point, 9 runs: from 6 s (10 atoms, 196 k-points, light settings) to 45 s (10 atoms, 486 k-points, spin-polarised) on 4 vCPUs (AMD EPYC), summing to 3.5 min.", "Our DFT code, r²SCAN single point, 4 runs (spin-polarised): from 14 s (10 atoms, 576 k-points) to 44 s (20 atoms, 288 k-points) on 16 vCPUs (AMD EPYC), summing to 1.9 min.", "Our DFT code, r²SCAN relaxation (10 atoms, 256 k-points, spin-polarised, 5 steps): 23 s on 16 vCPUs (AMD EPYC).", "Our DFT code, r²SCAN single point, 3 runs (spin-polarised, light settings): from 36 s (20 atoms, 108 k-points) to 4.3 min (40 atoms, 108 k-points) on 16 vCPUs (AMD EPYC), summing to 5.5 min.", "Our DFT code, r²SCAN single point with band energies (20 atoms, 288 k-points, bands at 77 k-points, spin-polarised): 1.7 min on 16 vCPUs (AMD EPYC).", "Our DFT code, r²SCAN single point with density of states (20 atoms, 50 k-points, 400-point k-mesh for the density of states, spin-polarised): 48 s on 16 vCPUs (Intel Xeon).", "Our DFT code, r²SCAN+SOC single point with density of states (20 atoms, 50 k-points, 400-point k-mesh for the density of states): 81 s on 16 vCPUs (AMD EPYC).", "Together these used 3.3 vCPU-hours."]}}